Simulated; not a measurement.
{"material": "amorphous Y₀.₈Al₀.₂O₁.₅ on GaAs", "family": "amorphous insulators on silicon, germanium and other cubic channels", "design": {"channel": "GaAs", "host": "Y", "guest": "Al", "share": 0.2, "nitrogen": 0}, "what": "one periodic stack of amorphous Y₀.₈Al₀.₂O₁.₅ and GaAs(001), with two interfaces", "formula": "Al10Ga48Y40As40O87", "method": "A stack is periodic, with two abrupt interfaces on GaAs(001), and has no native oxide, interlayer, hydrogen or fixed charge. Both of the channel's faces end in Ga. The insulator has just enough extra anions to take the electrons of the faces' cut bonds. The insulator was melted and quenched between the faces by the learned potential PET-MAD, with every mass set to 25 u, under restraints that keep the channel whole, its back bonds free of anions, the anions apart and the film unpolarised. Then r²SCAN relaxed it for up to about eight steps at one k-point, with the channel's inner planes held, and lined up the two sides by the potentials at their atoms. The insulator's edges are medians over 6 cells of the glass alone, which PET-MAD quenched and r²SCAN relaxed. They are from PBE0 with 1/ε∞ of exact exchange, in one snapshot of PET-MAD's zero-point and 300 K vibrations. The channel's edges are HSE06's at r²SCAN's lattice, with the valence edge raised as spin–orbit coupling raises r²SCAN's. The code is our DFT code, but for the channel's lattice and spin–orbit shift and the glass's ε∞, which are VASP's.", "check_against_measurements": {"summary": "This method failed its check, against internal photoemission from one group on 12 channels and photoemission from seven groups on silicon. Between channels, a change in the insulator's conduction edge over the channel's valence edge was 0.68 eV off (root mean square), where 0.5 was allowed and predicting no change gives 0.70. A change of insulator was 0.69 eV off for electrons, against 0.64, and 0.87 for holes, against 0.92. Without silica, both were about twice as far off as predicting no change. Against internal photoemission, the conduction edges of insulators other than silica lay 0.5 eV too low on silicon, on average, and 0.5 eV too high on germanium. Barriers for holes were 0.7 eV too high on average, and Al₂O₃'s and HfO₂'s on silicon 0.9 to 2.3 eV too high. Nine of the alloy channels weren't compared, SiGe among them. The channel's gap, which the barrier for electrons subtracts, is unchecked, as are the density, the permittivity and the bonds.", "properties": {}}, "caveats": ["The potential feels no long-range field, and it sets where the ions near the interface end up, and so the interface's dipole. Melting eight pairs again in r²SCAN moved their mean barriers by up to 0.7 eV, and the standard errors leave that out.", "A stack has a gap if r²SCAN gives it over 0.3 eV at its one k-point. The others are averaged in, and the mean is unsound if they are the majority.", "By our own rule, a cell is partly crystallised if its cations' strongest Bragg peak is over half a perfect crystal's. Glassy ones have 0.15 to 0.4 of it, and some lie between.", "The hybrid's gaps of these glasses can miss those of real films by about 2 eV either way. Silica's is 9.9 eV against a measured 8.9 (Afanas'ev and Stesmans, 2000)."], "this_stack": {"electron_barrier_ev": 2.116, "hole_barrier_ev": 2.75, "r2scan_gap_at_one_k_point_ev": 1.796}, "mean_of_all_stacks": {"electron_barrier_ev": 2.0, "hole_barrier_ev": 2.864, "percent_with_a_gap": 100.0}, "partly_crystallised": false, "strongest_bragg_peak_of_the_cations": 0.185, "mean_atom_of_the_channel_faces": {"bonds_to_insulator_anions": 2.0, "bonds_to_insulator_cations": 0.0, "bonds_along_the_face": 0.0, "share_with_under_four_bonds": 0.0}, "largest_force_left_ev_angstrom": 0.084, "quench_ps": 13.8, "structure_from_learned_potential": {"lattice_angstrom": [[11.336, 0.0, 0.0], [0.0, 11.336, 0.0], [0.0, 0.0, 31.879]], "sites_fractional": [["Ga", 0.0047, 0.0332, 0.4431], ["Ga", 0.2479, 0.2373, 0.4303], ["Ga", 0.0224, 0.4956, 0.4402], ["Ga", 0.2328, 0.7278, 0.4466], ["Ga", 0.5155, 0.017, 0.4487], ["Ga", 0.7127, 0.2536, 0.4513], ["Ga", 0.5244, 0.5348, 0.4572], ["Ga", 0.7526, 0.7451, 0.4461], ["As", 0.132, 0.3777, 0.3924], ["As", 0.389, 0.1173, 0.3961], ["As", 0.1189, 0.8761, 0.4053], ["As", 0.3802, 0.6258, 0.4048], ["As", 0.6154, 0.3902, 0.4042], ["As", 0.8575, 0.1391, 0.403], ["As", 0.6293, 0.8792, 0.4044], ["As", 0.8772, 0.6195, 0.4018], ["Ga", 0.9937, 0.2479, 0.3553], ["Ga", 0.247, 0.9957, 0.3567], ["Ga", 0.0002, 0.7506, 0.3574], ["Ga", 0.2602, 0.5093, 0.3545], ["Ga", 0.5047, 0.2574, 0.3556], ["Ga", 0.7494, 0.0038, 0.3568], ["Ga", 0.5003, 0.753, 0.3581], ["Ga", 0.7481, 0.4994, 0.3567], ["As", 0.125, 0.125, 0.3112], ["As", 0.375, 0.375, 0.3112], ["As", 0.125, 0.625, 0.3112], ["As", 0.375, 0.875, 0.3112], ["As", 0.625, 0.125, 0.3112], ["As", 0.875, 0.375, 0.3112], ["As", 0.625, 0.625, 0.3112], ["As", 0.875, 0.875, 0.3112], ["Ga", 0.0, 0.0, 0.2667], ["Ga", 0.25, 0.25, 0.2667], ["Ga", 0.0, 0.5, 0.2667], ["Ga", 0.25, 0.75, 0.2667], ["Ga", 0.5, 0.0, 0.2667], ["Ga", 0.75, 0.25, 0.2667], ["Ga", 0.5, 0.5, 0.2667], ["Ga", 0.75, 0.75, 0.2667], ["As", 0.125, 0.375, 0.2223], ["As", 0.375, 0.125, 0.2223], ["As", 0.125, 0.875, 0.2223], ["As", 0.375, 0.625, 0.2223], ["As", 0.625, 0.375, 0.2223], ["As", 0.875, 0.125, 0.2223], ["As", 0.625, 0.875, 0.2223], ["As", 0.875, 0.625, 0.2223], ["Ga", 0.0, 0.25, 0.1778], ["Ga", 0.25, 0.0, 0.1778], ["Ga", 0.0, 0.75, 0.1778], ["Ga", 0.25, 0.5, 0.1778], ["Ga", 0.5, 0.25, 0.1778], ["Ga", 0.75, 0.0, 0.1778], ["Ga", 0.5, 0.75, 0.1778], ["Ga", 0.75, 0.5, 0.1778], ["As", 0.125, 0.125, 0.1334], ["As", 0.375, 0.375, 0.1334], ["As", 0.125, 0.625, 0.1334], ["As", 0.375, 0.875, 0.1334], ["As", 0.625, 0.125, 0.1334], ["As", 0.875, 0.375, 0.1334], ["As", 0.625, 0.625, 0.1334], ["As", 0.875, 0.875, 0.1334], ["Ga", 0.0052, 0.0029, 0.0878], ["Ga", 0.252, 0.2513, 0.0857], ["Ga", 0.0005, 0.5004, 0.0881], ["Ga", 0.2492, 0.7507, 0.0895], ["Ga", 0.5032, 0.9951, 0.0878], ["Ga", 0.7606, 0.2418, 0.0895], ["Ga", 0.5017, 0.4969, 0.0889], ["Ga", 0.7478, 0.7484, 0.0893], ["As", 0.1253, 0.3831, 0.0406], ["As", 0.3813, 0.1173, 0.0403], ["As", 0.1307, 0.878, 0.0441], ["As", 0.3738, 0.6266, 0.0432], ["As", 0.6352, 0.3663, 0.0467], ["As", 0.891, 0.1299, 0.0401], ["As", 0.6273, 0.8666, 0.0423], ["As", 0.8728, 0.6287, 0.0449], ["Ga", 0.9923, 0.2803, 0.9909], ["Ga", 0.277, 0.9719, 0.9961], ["Ga", 0.9851, 0.7688, 0.0022], ["Ga", 0.2109, 0.5481, 0.9984], ["Ga", 0.5524, 0.2024, 0.0041], ["Ga", 0.7728, 0.9826, 0.0028], ["Ga", 0.484, 0.7592, 0.9965], ["Ga", 0.7743, 0.4785, 0.0027], ["O", 0.7039, 0.6871, 0.6546], ["Y", 0.0901, 0.7537, 0.7385], ["O", 0.683, 0.5191, 0.9586], ["O", 0.4645, 0.481, 0.5082], ["O", 0.1663, 0.4901, 0.6515], ["O", 0.7709, 0.8444, 0.5853], ["O", 0.6038, 0.8253, 0.7496], ["Al", 0.5274, 0.8842, 0.7932], ["O", 0.5421, 0.0659, 0.7195], ["Y", 0.8599, 0.8024, 0.6523], ["O", 0.5156, 0.3222, 0.82], ["O", 0.8849, 0.8501, 0.8257], ["O", 0.4639, 0.2346, 0.5715], ["O", 0.5964, 0.1497, 0.4699], ["O", 0.8831, 0.6353, 0.8994], ["Y", 0.4927, 0.8658, 0.9027], ["O", 0.6614, 0.0913, 0.9797], ["O", 0.2687, 0.2807, 0.4866], ["O", 0.3367, 0.7715, 0.8795], ["O", 0.6343, 0.3797, 0.6368], ["Y", 0.8098, 0.3244, 0.7139], ["O", 0.5256, 0.2828, 0.9554], ["O", 0.8127, 0.2578, 0.7839], ["Al", 0.5408, 0.3569, 0.681], ["O", 0.1253, 0.1411, 0.4452], ["O", 0.9227, 0.3547, 0.6523], ["Y", 0.9959, 0.6939, 0.8452], ["O", 0.8825, 0.8794, 0.9729], ["O", 0.6595, 0.5464, 0.8478], ["O", 0.6617, 0.5673, 0.5781], ["O", 0.2409, 0.0497, 0.5817], ["O", 0.8316, 0.8111, 0.4936], ["O", 0.2917, 0.2714, 0.88], ["O", 0.2774, 0.5081, 0.8154], ["O", 0.4193, 0.014, 0.4967], ["Y", 0.871, 0.249, 0.8529], ["O", 0.685, 0.8383, 0.9063], ["Y", 0.8345, 0.2288, 0.6137], ["Al", 0.6186, 0.6415, 0.8073], ["O", 0.1546, 0.768, 0.8048], ["Y", 0.3925, 0.1436, 0.8374], ["O", 0.2896, 0.7561, 0.5003], ["O", 0.9873, 0.1821, 0.7232], ["O", 0.4656, 0.4897, 0.6962], ["Y", 0.5423, 0.4227, 0.5742], ["Al", 0.1146, 0.14, 0.5969], ["O", 0.7855, 0.0431, 0.7589], ["O", 0.8148, 0.095, 0.8932], ["Y", 0.3519, 0.8874, 0.5449], ["O", 0.5226, 0.0121, 0.6376], ["Y", 0.6915, 0.6444, 0.9079], ["O", 0.2927, 0.4919, 0.9529], ["Y", 0.3386, 0.5944, 0.656], ["O", 0.2144, 0.3826, 0.7452], ["Y", 0.1759, 0.1439, 0.9074], ["O", 0.1226, 0.584, 0.5571], ["Y", 0.6888, 0.7103, 0.5365], ["O", 0.7367, 0.17, 0.6676], ["Y", 0.078, 0.2406, 0.503], ["O", 0.0508, 0.8585, 0.8846], ["Y", 0.78, 0.5253, 0.6308], ["O", 0.227, 0.0521, 0.8494], ["O", 0.4848, 0.0576, 0.894], ["O", 0.0502, 0.2681, 0.9368], ["O", 0.1346, 0.6001, 0.8876], ["O", 0.9919, 0.6125, 0.7821], ["O", 0.9014, 0.7274, 0.7181], ["Al", 0.6409, 0.0497, 0.6762], ["O", 0.9491, 0.6308, 0.622], ["Y", 0.0997, 0.0352, 0.6935], ["Y", 0.3783, 0.1369, 0.6223], ["O", 0.5212, 0.6871, 0.9464], ["O", 0.4245, 0.2498, 0.6766], ["O", 0.9687, 0.0704, 0.4989], ["Y", 0.4929, 0.4741, 0.9599], ["Y", 0.5926, 0.8285, 0.6231], ["O", 0.3772, 0.8611, 0.9697], ["Y", 0.2901, 0.459, 0.8837], ["O", 0.7434, 0.6469, 0.7732], ["O", 0.1517, 0.1827, 0.649], ["Y", 0.1916, 0.784, 0.9218], ["O", 0.8651, 0.3883, 0.5727], ["Y", 0.9959, 0.4888, 0.9177], ["O", 0.9642, 0.4386, 0.7365], ["Y", 0.394, 0.8668, 0.71], ["Y", 0.6261, 0.1695, 0.7744], ["Y", 0.1005, 0.3462, 0.6929], ["O", 0.1009, 0.6631, 0.9741], ["O", 0.1091, 0.2753, 0.569], ["O", 0.6974, 0.3106, 0.8767], ["Y", 0.0883, 0.9537, 0.8202], ["O", 0.6117, 0.3179, 0.7283], ["Y", 0.4019, 0.4103, 0.7673], ["Al", 0.5891, 0.4084, 0.8579], ["O", 0.9626, 0.0906, 0.5936], ["Al", 0.8438, 0.4284, 0.5192], ["O", 0.391, 0.5082, 0.5968], ["O", 0.1151, 0.6168, 0.4633], ["O", 0.2929, 0.739, 0.5933], ["Al", 0.9091, 0.1332, 0.7686], ["O", 0.8978, 0.4078, 0.975], ["O", 0.5515, 0.7706, 0.8322], ["O", 0.9844, 0.1212, 0.8169], ["Y", 0.1104, 0.7478, 0.6111], ["O", 0.6298, 0.6557, 0.4716], ["O", 0.7348, 0.3337, 0.5007], ["Y", 0.049, 0.4512, 0.5986], ["O", 0.1941, 0.9919, 0.9477], ["O", 0.4967, 0.591, 0.7775], ["O", 0.3018, 0.0391, 0.6978], ["Al", 0.4053, 0.1436, 0.7179], ["Y", 0.9994, 0.6815, 0.5138], ["O", 0.4819, 0.4682, 0.8932], ["O", 0.3932, 0.2027, 0.7675], ["O", 0.7662, 0.5134, 0.7057], ["Y", 0.8, 0.8539, 0.7624], ["Y", 0.3362, 0.704, 0.8162], ["O", 0.5213, 0.8088, 0.5585], ["Y", 0.8981, 0.9491, 0.5462], ["O", 0.5461, 0.0274, 0.8114], ["O", 0.4775, 0.7371, 0.6704], ["O", 0.0374, 0.8291, 0.5556], ["Y", 0.0895, 0.4444, 0.7928], ["O", 0.3799, 0.86, 0.7773], ["O", 0.9759, 0.4024, 0.4871], ["O", 0.7236, 0.9207, 0.6729], ["O", 0.2468, 0.7377, 0.6992], ["Y", 0.8567, 0.9113, 0.8973], ["Y", 0.4345, 0.2064, 0.5069], ["Y", 0.3116, 0.5961, 0.5434], ["O", 0.0473, 0.9382, 0.7509], ["O", 0.9971, 0.4001, 0.8549], ["Y", 0.6066, 0.6369, 0.7135], ["Al", 0.8715, 0.5811, 0.7431], ["O", 0.0452, 0.8777, 0.6583], ["Y", 0.6349, 0.1589, 0.9148], ["O", 0.8435, 0.582, 0.519]]}, "structure_after_r2scan": {"lattice_angstrom": [[11.336, 0.0, 0.0], [0.0, 11.336, 0.0], [0.0, 0.0, 31.879]], "sites_fractional": [["Ga", 0.0019, 0.0275, 0.4429], ["Ga", 0.2445, 0.2319, 0.4305], ["Ga", 0.0186, 0.4887, 0.4403], ["Ga", 0.2262, 0.7227, 0.4464], ["Ga", 0.5123, 0.011, 0.4472], ["Ga", 0.7092, 0.2488, 0.4505], ["Ga", 0.5206, 0.5329, 0.4563], ["Ga", 0.7525, 0.74, 0.4453], ["As", 0.1315, 0.3745, 0.3925], ["As", 0.3866, 0.1144, 0.3954], ["As", 0.1159, 0.872, 0.4049], ["As", 0.377, 0.6253, 0.4046], ["As", 0.6129, 0.3879, 0.4039], ["As", 0.8563, 0.1365, 0.403], ["As", 0.6298, 0.8756, 0.4037], ["As", 0.8762, 0.6146, 0.4013], ["Ga", 0.9925, 0.2461, 0.3556], ["Ga", 0.2441, 0.9932, 0.3566], ["Ga", 0.9981, 0.7475, 0.3571], ["Ga", 0.2587, 0.5076, 0.3547], ["Ga", 0.5032, 0.2556, 0.3556], ["Ga", 0.7485, 0.0024, 0.3566], ["Ga", 0.4994, 0.7514, 0.358], ["Ga", 0.7459, 0.4969, 0.3565], ["As", 0.125, 0.125, 0.3112], ["As", 0.375, 0.375, 0.3112], ["As", 0.125, 0.625, 0.3112], ["As", 0.375, 0.875, 0.3112], ["As", 0.625, 0.125, 0.3112], ["As", 0.875, 0.375, 0.3112], ["As", 0.625, 0.625, 0.3112], ["As", 0.875, 0.875, 0.3112], ["Ga", 0.0, 0.0, 0.2667], ["Ga", 0.25, 0.25, 0.2667], ["Ga", 0.0, 0.5, 0.2667], ["Ga", 0.25, 0.75, 0.2667], ["Ga", 0.5, 0.0, 0.2667], ["Ga", 0.75, 0.25, 0.2667], ["Ga", 0.5, 0.5, 0.2667], ["Ga", 0.75, 0.75, 0.2667], ["As", 0.125, 0.375, 0.2223], ["As", 0.375, 0.125, 0.2223], ["As", 0.125, 0.875, 0.2223], ["As", 0.375, 0.625, 0.2223], ["As", 0.625, 0.375, 0.2223], ["As", 0.875, 0.125, 0.2223], ["As", 0.625, 0.875, 0.2223], ["As", 0.875, 0.625, 0.2223], ["Ga", 0.0, 0.25, 0.1778], ["Ga", 0.25, 0.0, 0.1778], ["Ga", 0.0, 0.75, 0.1778], ["Ga", 0.25, 0.5, 0.1778], ["Ga", 0.5, 0.25, 0.1778], ["Ga", 0.75, 0.0, 0.1778], ["Ga", 0.5, 0.75, 0.1778], ["Ga", 0.75, 0.5, 0.1778], ["As", 0.125, 0.125, 0.1334], ["As", 0.375, 0.375, 0.1334], ["As", 0.125, 0.625, 0.1334], ["As", 0.375, 0.875, 0.1334], ["As", 0.625, 0.125, 0.1334], ["As", 0.875, 0.375, 0.1334], ["As", 0.625, 0.625, 0.1334], ["As", 0.875, 0.875, 0.1334], ["Ga", 0.0055, 0.0023, 0.0879], ["Ga", 0.2529, 0.2501, 0.0857], ["Ga", 0.0006, 0.4998, 0.0881], ["Ga", 0.2494, 0.7505, 0.0894], ["Ga", 0.5028, 0.9942, 0.0874], ["Ga", 0.761, 0.241, 0.0894], ["Ga", 0.5015, 0.4962, 0.0887], ["Ga", 0.7479, 0.7476, 0.089], ["As", 0.1262, 0.3824, 0.0408], ["As", 0.3799, 0.1151, 0.0398], ["As", 0.13, 0.877, 0.0441], ["As", 0.3724, 0.6244, 0.0434], ["As", 0.6334, 0.3643, 0.0469], ["As", 0.8907, 0.1282, 0.0402], ["As", 0.6249, 0.8633, 0.0419], ["As", 0.8717, 0.6258, 0.0445], ["Ga", 0.9926, 0.2786, 0.9918], ["Ga", 0.2762, 0.9677, 0.995], ["Ga", 0.9849, 0.7663, 0.0025], ["Ga", 0.21, 0.5468, 0.9979], ["Ga", 0.5527, 0.1993, 0.0041], ["Ga", 0.7724, 0.979, 0.0033], ["Ga", 0.4818, 0.7542, 0.9956], ["Ga", 0.7715, 0.4753, 0.0023], ["O", 0.6962, 0.6753, 0.6544], ["Y", 0.0825, 0.7413, 0.7377], ["O", 0.6811, 0.5126, 0.9576], ["O", 0.4597, 0.4834, 0.5076], ["O", 0.1577, 0.4782, 0.6514], ["O", 0.764, 0.8308, 0.5838], ["O", 0.6033, 0.8103, 0.7494], ["Al", 0.522, 0.8694, 0.7915], ["O", 0.5296, 0.0497, 0.7171], ["Y", 0.8502, 0.7917, 0.651], ["O", 0.5067, 0.3104, 0.8194], ["O", 0.8824, 0.8382, 0.826], ["O", 0.4589, 0.2277, 0.5703], ["O", 0.5924, 0.1444, 0.4676], ["O", 0.8784, 0.6219, 0.8981], ["Y", 0.4899, 0.8559, 0.9008], ["O", 0.6608, 0.0872, 0.9803], ["O", 0.2657, 0.2724, 0.4869], ["O", 0.3308, 0.7627, 0.8786], ["O", 0.6238, 0.3713, 0.6357], ["Y", 0.8004, 0.312, 0.7134], ["O", 0.5248, 0.2762, 0.9549], ["O", 0.8009, 0.2415, 0.7821], ["Al", 0.5319, 0.345, 0.68], ["O", 0.1233, 0.1339, 0.445], ["O", 0.9138, 0.3441, 0.6519], ["Y", 0.9939, 0.6832, 0.8455], ["O", 0.8814, 0.8759, 0.9727], ["O", 0.6532, 0.5331, 0.8472], ["O", 0.6543, 0.561, 0.5779], ["O", 0.233, 0.0438, 0.58], ["O", 0.8292, 0.8039, 0.4932], ["O", 0.2848, 0.2619, 0.8793], ["O", 0.2707, 0.4964, 0.8151], ["O", 0.4185, 0.0052, 0.4958], ["Y", 0.8606, 0.2356, 0.8504], ["O", 0.6825, 0.8304, 0.9049], ["Y", 0.826, 0.219, 0.6129], ["Al", 0.6124, 0.6278, 0.8068], ["O", 0.1495, 0.7577, 0.8035], ["Y", 0.3862, 0.1337, 0.837], ["O", 0.2795, 0.7522, 0.5002], ["O", 0.9748, 0.1691, 0.7218], ["O", 0.4569, 0.4771, 0.696], ["Y", 0.535, 0.4167, 0.5731], ["Al", 0.1057, 0.1311, 0.5964], ["O", 0.7751, 0.0262, 0.7577], ["O", 0.8114, 0.0862, 0.8932], ["Y", 0.3458, 0.8813, 0.5444], ["O", 0.5075, 0.9986, 0.6348], ["Y", 0.688, 0.6361, 0.9064], ["O", 0.2917, 0.488, 0.9529], ["Y", 0.3311, 0.5813, 0.6558], ["O", 0.2062, 0.3696, 0.7448], ["Y", 0.1675, 0.1363, 0.9063], ["O", 0.1175, 0.5753, 0.5576], ["Y", 0.6832, 0.7014, 0.5353], ["O", 0.7229, 0.1585, 0.6652], ["Y", 0.074, 0.2321, 0.5029], ["O", 0.0484, 0.8496, 0.8841], ["Y", 0.7723, 0.5144, 0.6304], ["O", 0.2186, 0.0452, 0.8481], ["O", 0.4797, 0.0481, 0.8934], ["O", 0.0512, 0.2654, 0.9378], ["O", 0.1278, 0.5853, 0.8874], ["O", 0.9869, 0.6009, 0.782], ["O", 0.8948, 0.7129, 0.7174], ["Al", 0.6269, 0.0375, 0.6729], ["O", 0.941, 0.6202, 0.6212], ["Y", 0.0875, 0.0241, 0.6923], ["Y", 0.3696, 0.1304, 0.6202], ["O", 0.5191, 0.6811, 0.9457], ["O", 0.4158, 0.2376, 0.6756], ["O", 0.9665, 0.0606, 0.4989], ["Y", 0.4906, 0.4674, 0.9591], ["Y", 0.5832, 0.8124, 0.6216], ["O", 0.3752, 0.8562, 0.969], ["Y", 0.2846, 0.4492, 0.8839], ["O", 0.7389, 0.6319, 0.7735], ["O", 0.1417, 0.1725, 0.6485], ["Y", 0.1898, 0.7808, 0.9224], ["O", 0.8574, 0.3794, 0.5722], ["Y", 0.9891, 0.4731, 0.9161], ["O", 0.9557, 0.4255, 0.737], ["Y", 0.3837, 0.8564, 0.7078], ["Y", 0.6153, 0.1532, 0.7722], ["Y", 0.0908, 0.3346, 0.6927], ["O", 0.103, 0.6644, 0.9747], ["O", 0.1006, 0.2668, 0.5689], ["O", 0.6892, 0.2972, 0.8755], ["Y", 0.0818, 0.9429, 0.8192], ["O", 0.6029, 0.3043, 0.727], ["Y", 0.3955, 0.3974, 0.7668], ["Al", 0.5817, 0.3961, 0.857], ["O", 0.9539, 0.0815, 0.5931], ["Al", 0.8382, 0.4202, 0.5188], ["O", 0.383, 0.4999, 0.5961], ["O", 0.1099, 0.6112, 0.4631], ["O", 0.2875, 0.7329, 0.5928], ["Al", 0.8979, 0.1171, 0.767], ["O", 0.8962, 0.4036, 0.9757], ["O", 0.5457, 0.7574, 0.8314], ["O", 0.9737, 0.1065, 0.8151], ["Y", 0.1052, 0.7362, 0.612], ["O", 0.6281, 0.6519, 0.4694], ["O", 0.7277, 0.3275, 0.5002], ["Y", 0.0413, 0.4421, 0.5982], ["O", 0.1918, 0.9854, 0.9466], ["O", 0.4905, 0.5772, 0.7771], ["O", 0.2882, 0.0278, 0.698], ["Al", 0.3943, 0.1311, 0.7166], ["Y", 0.9947, 0.6731, 0.5144], ["O", 0.4765, 0.4579, 0.8925], ["O", 0.3877, 0.1896, 0.7664], ["O", 0.7592, 0.5012, 0.7053], ["Y", 0.7975, 0.838, 0.7633], ["Y", 0.3302, 0.6914, 0.8158], ["O", 0.5137, 0.7967, 0.5565], ["Y", 0.8933, 0.9385, 0.5461], ["O", 0.5359, 0.0127, 0.8101], ["O", 0.4697, 0.7234, 0.6704], ["O", 0.0312, 0.819, 0.5567], ["Y", 0.0838, 0.4318, 0.7928], ["O", 0.3758, 0.8419, 0.7747], ["O", 0.9712, 0.394, 0.4868], ["O", 0.7098, 0.9097, 0.6685], ["O", 0.2354, 0.7275, 0.6962], ["Y", 0.8543, 0.9031, 0.8972], ["Y", 0.432, 0.197, 0.5059], ["Y", 0.3068, 0.5924, 0.543], ["O", 0.0344, 0.925, 0.75], ["O", 0.9901, 0.3824, 0.8537], ["Y", 0.5999, 0.6253, 0.7133], ["Al", 0.8652, 0.5673, 0.743], ["O", 0.034, 0.8674, 0.6573], ["Y", 0.6302, 0.148, 0.9148], ["O", 0.838, 0.5734, 0.5185]]}, "definitions": "The barrier for holes is the channel's valence edge less the insulator's, and that for electrons is the insulator's conduction edge less the channel's. By our own rule, the glass's valence edge passes over one filled level for every 20 anions, which in oxides usually puts it 0.2 to 0.7 eV under the highest, and with nitrogen can put it further. Its conduction edge passes over up to as many empty levels that are spread over fewer than ten atoms.", "run_times": ["r²SCAN and HSE06 on the channel's crystal in our DFT code (8 atoms): 46 s on 16 vCPUs (Intel Xeon).", "melt, quench and vibrations of the glass with PET-MAD, 6 runs (100 atoms): 1,628 to 1,835 s each on 4 vCPUs (AMD EPYC, Intel Xeon).", "r²SCAN relaxation of the glass in our DFT code, 6 runs (100 atoms): 88 to 340 s each on 16 vCPUs (AMD EPYC, Intel Xeon).", "levels of the glass in our DFT code, once with HSE06 and twice with dielectric-dependent PBE0, 6 runs (100 atoms): 212 to 380 s each on 16 vCPUs (AMD EPYC, Intel Xeon).", "melt and quench of the insulator on the channel with PET-MAD, 10 runs (225 atoms): 539 to 1,290 s each on 16 vCPUs (AMD EPYC, Intel Xeon).", "r²SCAN relaxation of the stack in our DFT code, 10 runs (225 atoms): 206 to 502 s each on 16 vCPUs (AMD EPYC, Intel Xeon)."]}